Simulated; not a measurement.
{"formula": "Ga4Cr2O9", "space_group": "P-3c1", "property": "lattice thermal conductivity", "of": {"temperature_K": 600}, "method": {"name": "the phonons' Boltzmann equation with three-phonon, four-phonon and isotope scattering but none by spins, and wave-like tunnelling between branches, on forces from r²SCAN+U", "program": "The DFT code, phono3py 4.13 and FourPhonon 1.3, with our own scripts for the force constants", "known_error": "In our test of r²SCAN near 300 K on 44 crystals that are bonded in three dimensions, it lay typically 13% above single crystals' measured values and 50% above polycrystals', and one in ten was off by a factor of 2. None of those was a metal or a magnet, or held hydrogen."}, "notes": ["The crystal is taken as perfectly ordered, and any mixing of its elements on one kind of site, as in a solid solution, would usually lower the conductivity, and greatly if their masses differ widely.", "The conductivity is a mean over directions, for the perfect lattice as it is at 0 K, whether or not that survives to this temperature.", "The force constants were fitted to the forces in 24 randomly displaced supercells, with Born charges found by perturbation theory with PBEsol+U, on the crystal as relaxed in that, with a U of 2.8 eV on Cr.", "The strongest bonds set the cubic forces' share, which says little of a loosely held atom.", "The carriers' medians are weighted by the heat that each mode carries, and that of the free path needn't be the product of the other two. These medians follow whichever modes still carry the heat, so more scattering can raise them.", "Branches are counted from the lowest at each wavevector.", "The phonons' mesh has 147 wavevectors, and a listed mode's share of the heat is that of all its equivalent wavevectors together. The modes nearest Γ also stand for the longer waves that the mesh misses, so their shares, and those of the lowest frequencies, depend on the mesh.", "Tunnelling between branches is in the conductivity, and is left out of the shares of the heat and of the medians.", "An element's sites are numbered in the order in which the structure lists them.", "The heat capacity and the diffusivity too are the vibrations' alone.", "Wavevectors q are in the reciprocal axes of the conventional cell.", "The remaining notes are on the crystal's structure and ground state.", "In our tests on oxides, the gap in r²SCAN with a U missed measured ones by 0.5 eV on average, and was about as often too wide as too narrow.", "r²SCAN+U can choose the wrong magnetic order, or give one to a crystal that really has none."], "values": {"conductivity_W_per_m_K": 6.4, "conductivity_by_axis_W_per_m_K": {"a": 6.2, "b": 6.2, "c": 6.8}, "isotopically_pure_conductivity_W_per_m_K": 6.5, "conductivity_in_100_nm_grains_W_per_m_K": 4.5, "conductivity_by_axis_within_one_100_nm_grain_W_per_m_K": {"a": 4.6, "b": 4.6, "c": 4.3}, "frequency_below_which_heat_is_carried_in_100_nm_grains_cm-1": {"50%": 94, "90%": 228}, "percent_of_heat_by_the_lowest_three_branches_in_100_nm_grains": 55, "lattice_thermal_diffusivity_mm2_per_s": 1.6, "isochoric_heat_capacity_MJ_per_m3_K": 3.92, "heat_carriers": {"median_free_path_nm": 36, "median_speed_km_per_s": 4.1, "median_lifetime_ps": 8.2, "percent_of_heat_capacity_that_carries_half_the_heat": 0.41}, "frequency_below_which_heat_is_carried_cm-1": {"50%": 87, "90%": 185}, "percent_of_heat_by_frequency_cm-1": {"0 to 50": 13, "50 to 75": 28, "75 to 100": 23, "100 to 125": 17, "125 to 150": 5, "150 to 175": 3, "175 to 200": 3, "200 to 225": 2, "225 to 250": 2, "over 250": 5}, "percent_of_heat_by_branch": {"1": 16, "2": 25, "3": 24, "4": 7, "5": 8, "6": 3, "7 to 90": 17}, "modes_that_carry_the_most_heat": [{"branch": 3, "at": "q = (1/7, 0, 0)", "equivalent_wavevectors": 6, "frequency_cm-1": 89, "speed_km_per_s": 7.7, "lifetime_ps": 8.4, "percent_of_heat": 10.3}, {"branch": 3, "at": "q = (0, 0, 1/3)", "equivalent_wavevectors": 2, "frequency_cm-1": 63, "speed_km_per_s": 7.5, "lifetime_ps": 32, "percent_of_heat": 10.2}, {"branch": 2, "at": "q = (1/7, 0, 0)", "equivalent_wavevectors": 6, "frequency_cm-1": 48, "speed_km_per_s": 4.3, "lifetime_ps": 18, "percent_of_heat": 7.0}, {"branch": 1, "at": "q = (0, 1/7, 1/3)", "equivalent_wavevectors": 6, "frequency_cm-1": 60, "speed_km_per_s": 4.0, "lifetime_ps": 23, "percent_of_heat": 6.4}, {"branch": 5, "at": "q = (1/7, 0, 1/3)", "equivalent_wavevectors": 6, "frequency_cm-1": 109, "speed_km_per_s": 7.5, "lifetime_ps": 4.8, "percent_of_heat": 4.5}, {"branch": 2, "at": "q = (0, 1/7, 1/3)", "equivalent_wavevectors": 6, "frequency_cm-1": 62, "speed_km_per_s": 4.3, "lifetime_ps": 14, "percent_of_heat": 4.4}, {"branch": 2, "at": "q = (1/7, 0, 1/3)", "equivalent_wavevectors": 6, "frequency_cm-1": 58, "speed_km_per_s": 4.1, "lifetime_ps": 15, "percent_of_heat": 4.3}, {"branch": 1, "at": "q = (1/7, 0, 0)", "equivalent_wavevectors": 6, "frequency_cm-1": 46, "speed_km_per_s": 4.1, "lifetime_ps": 8.6, "percent_of_heat": 3.0}], "heat_capacity_weighted_anharmonic_linewidth_percent_of_frequency": 3.2, "cubic_forces_at_classical_thermal_displacements_percent_of_harmonic": 19, "four_phonon_percent_of_heat_carrying_phonons_scattering": 9, "tunnelling_percent_of_conductivity": 13}, "structure": {"cell": {"a": 4.99, "c": 13.472}, "sites": [["Ga", "4d", "1/3", "2/3", 0.0229], ["Ga", "4d", "1/3", "2/3", 0.3151], ["Cr", "4c", 0, 0, 0.1506], ["O", "6f", 0.3066, 0, 0.25], ["O", "12g", 0.03, 0.3633, 0.9168]], "relaxed_in": "r²SCAN+U (U = 1 eV on Cr)", "starting_structure": "a calculated one from the Alexandria database"}, "ground_state": {"method": "r²SCAN+U", "program": "dft", "energy_above_hull_meV_per_atom": 23, "magnetic_order": "antiferromagnetic"}, "notes_on_the_results": {"notes": ["The forces are those of the antiferromagnetic state that was calculated, at 0 K. Its spins then have less symmetry than the crystal, so the fit averages the force constants over their domains, and misses the harmonic forces by 0.5%. Heat that the spins carry is left out, and so is their scattering of phonons. That scattering would lower the lattice's part, above all where the spins are disordered. In our test at 300 K, MnF₂, MnO and MnTe, and NiO and Fe₂O₃ with a U, came out at 0.7 to 1.4 times their measured conductivities, but Cr₂O₃ at 3.4 times.", "The conductivity would be 9% higher without four-phonon scattering, and unchanged in the relaxation-time approximation.", "Our own correction for the longest sound waves, which phono3py's mesh samples poorly, gives 19% of the conductivity.", "The grains' walls are taken to scatter every phonon. The conductivity in grains includes 0.86 W/(m K) of tunnelling, which was calculated again with the walls' scattering added to the modes' widths. The values by axis within one grain include tunnelling.", "Tunnelling isn't calculated again for the mean values without four-phonon scattering and with one isotope of each element, but is held at 0.86 W/(m K).", "By the fitted force constants, the lowest optical mode at Γ is 94 cm⁻¹, moving the atoms mostly perpendicular to c, with 56% of its kinetic energy on Ga (52% on Ga2), 23% on O (14% on O1) and 21% on Cr; and the lowest mode of the waves that double the cell, at A, is 52 cm⁻¹, moving the atoms mostly perpendicular to c, with 55% of its kinetic energy on Ga (29% on Ga2 and 26% on Ga1), 26% on O (17% on O2) and 19% on Cr. A mode can be low because its atoms are heavy, so these shares needn't show which atom is held most loosely.", "A separate calculation of its harmonic spectrum, by frozen waves, found no imaginary mode at its own wavevectors."]}, "run_times": {"this_property": ["Drawing of randomly displaced supercells: 4 s on 4 vCPUs (AMD EPYC).", "r²SCAN+U single point, 28 runs (spin-polarised): from 38 s (180 atoms, 2 k-points) to 3.8 min (300 atoms, 4 k-points) on 16 vCPUs (AMD EPYC), summing to 47 min.", "PBEsol+U single point, 2 runs (60 atoms, spin-polarised): 14 s (24 k-points) and 33 s (60 k-points) on 16 vCPUs (AMD EPYC).", "PBEsol+U relaxation (60 atoms, 24 k-points, spin-polarised, 5 steps): 25 s on 16 vCPUs (AMD EPYC).", "PBEsol+U single point with band energies, 3 runs (60 atoms, 60 k-points, spin-polarised): from 39 s (bands at 21 k-points) to 86 s (bands at 60 k-points) on 16 vCPUs (AMD EPYC), summing to 3.4 min.", "PBEsol+U DFPT permittivity and Born charges with their ground state (60 atoms, 24 k-points, further k-points of its own for the field's response, spin-polarised): 2.1 min on 16 vCPUs (AMD EPYC).", "phono3py and FourPhonon, phonon Boltzmann transport with three-phonon scattering and randomly sampled four-phonon processes, after a fit of force constants to given forces (30 atoms, 147 three-phonon q-points): 4.8 min on 16 vCPUs (AMD EPYC).", "Together these used 16 vCPU-hours."]}}